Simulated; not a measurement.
{"formula": "CaWSbO6", "space_group": "C2/c", "property": "magnetic ordering temperature, exchange couplings and magnons", "method": {"name": "r²SCAN+U (U = 3 eV on W) fit to collinear orders' energies, with a classical Monte Carlo", "program": "The DFT code and UppASD 6.0.2", "known_error": "On oxides and fluorides with a U it was mostly too low, and came within a quarter of the measured ordering temperature for 7 of 9 in our first test but only 1 of 11 in a second, where it gave 0.1 to 2 times the measured one, and it was far too high for a ferromagnetic iodide."}, "notes": ["The couplings are from the energies of collinear orders, with the relaxed crystal held. 15 runs were made, in cells of up to 72 atoms. The k-meshes have 12 to 24 points.", "The magnons are from linear spin-wave theory without anisotropy.", "The Curie–Weiss temperature is much rougher than an ordering temperature, and can have the wrong sign where couplings compete.", "A coupling's neighbours are the number of such pairs that an atom of its first site has, on average.", "With the same couplings, quantum spins S would have mean-field and Curie–Weiss temperatures (S + 1)/S times as large as these classical ones.", "With a U the couplings and magnons may still be too strong. Classical spins order too low, which can hide that in the temperature.", "The values leave out spin–orbit coupling.", "The remaining notes are on the crystal's structure and ground state.", "The gap in r²SCAN+U may be too narrow, but a U on Mo or W can also open a gap in a crystal that is really a metal.", "The magnetic orders were compared without spin–orbit coupling, which is strong on W, and can change which is lowest.", "r²SCAN+U can choose the wrong magnetic order, or give one to a crystal that really has none.", "A U can give moments to a compound with one d electron that really has none, as it does the metal SrVO₃, and VO₂, whose ions really pair.", "With a U, an order of the d orbitals can distort a crystal far more than it really does."], "caution": "Some of these results are doubtful; see the notes after them.", "values": {"neel_temperature_K": 21, "mean_field_temperature_K": 43, "curie_weiss_temperature_K": -42, "model_keeps_the_order": true, "magnon_bandwidth_meV": 22, "fastest_magnon_speed_km_per_s": 16, "slowest_magnon_speed_km_per_s": 1.4, "mean_spins_with_what_they_induce_μB": {"W": 1.0}, "chief_couplings": [{"pair": "W–W", "distance_Å": 5.34, "neighbours": 4, "spins": "opposed", "J_meV": -2.75}, {"pair": "W–W", "distance_Å": 5.84, "neighbours": 2, "spins": "parallel", "J_meV": 0.04}]}, "structure": {"cell": {"a": 5.225, "b": 9.323, "c": 9.883, "beta": 90.68}, "sites": [["Ca", "4a", 0, 0, 0], ["W", "4e", 0, 0.3355, 0.25], ["Sb", "4e", 0, 0.662, 0.25], ["O", "8f", 0.1256, 0.4966, 0.1405], ["O", "8f", 0.1848, 0.1818, 0.1416], ["O", "8f", 0.1886, 0.1883, 0.6435]], "relaxed_in": "r²SCAN+U (U = 3 eV on W)", "starting_structure": "a calculated one from the Alexandria database"}, "ground_state": {"method": "r²SCAN+U", "program": "dft", "energy_above_hull_meV_per_atom": 125, "magnetic_order": "antiferromagnetic"}, "notes_on_the_results": {"notes": ["They are fitted to E = −Σ J e·e over pairs of unit vectors, so a positive J favours parallel spins. There are 7 couplings, out to 8.0 Å, which take in those of longer bonds. Of the couplings, 5 are too small to tell from none, and taken as none. The fit has no separate term for one bond within that reach, at 7.86 Å, so its coupling is either missing or taken in by others. The fit misses the energies by 0.03 meV per spin, where those energies span 11 meV per spin.", "All of one atom's couplings add up to: W +11.1 meV. In such a sum each counts as positive where it favours this order. In the model, parallel spins lie 11 meV per spin above this order, with the structure held.", "In the model this order is stable against every small turn, so no spiral, canting or other order lies lower.", "In one direction its order has next to no stiffness, since its layers or chains are hardly coupled or since couplings cancel, and a lone layer or chain of such spins never quite orders. So the Monte Carlo's figure is only an estimate: the temperature at which the order spreads across the finite sample that was simulated, or across one of its layers. Whether and where the real crystal orders would depend on its anisotropy and on quantum fluctuations, which are left out.", "The remaining notes are on the crystal's structure and ground state.", "The crystal's relaxation began in space group P-31c with 18 atoms in the primitive cell, and didn't keep that symmetry."]}, "run_times": {"this_property": ["r²SCAN+U single point, 15 runs (spin-polarised): from 14 s (36 atoms, 24 k-points) to 46 s (72 atoms, 12 k-points) on 16 vCPUs, summing to 7.4 min.", "UppASD, classical Heisenberg Monte Carlo temperature scan with the model's ground state and spin waves (4 spins and 12 couplings per cell, supercells of some thousands of spins): 52 s on 16 vCPUs (AMD EPYC).", "Together these used 2.2 vCPU-hours."]}}